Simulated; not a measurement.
{"formula": "CaRuSi2", "space_group": "P2_1/m", "property": "orbital make-up of the electronic states", "method": {"name": "r²SCAN, with Löwdin's projections of the states", "program": "our DFT code", "known_error": "In our tests on 61 crystals, our DFT code and VASP agreed within 0.05 eV on a centre and 1 point on a share nine times in ten, but another choice of orbitals often changes a share by 10 to 60% of itself, and typically moves a centre by 0.1 eV, or by 0.3 for an early metal's d and 0.7 for a metal's p."}, "notes": ["Our DFT code projects the states on free atoms' orbitals, made orthogonal by Löwdin's method, and our own script averages over energy, so counts and shares are approximate.", "A shell's centre is the mean energy of the middle 80% of its filled states, over all its element's atoms, and its marks are the means around their 10% and 90% points. Its count includes its share of the bonds, so a formally empty shell has one too.", "Energies are from the Fermi level, and states are counted down to −12 eV, or −17 for Si 3p. A shell may have gaps between its marks, so its centre is a mean and needn't be a level. Weight in a distant band can pull a mark far out, and the centre too.", "Densities of states are of both spins, and are converged to about 5%, except beside narrow peaks and in dips. Those at the Fermi level are averaged over about 0.1 eV, so beside a steep edge they take in its tail.", "The rest of the states lies in shells that aren't named, such as most elements' outer s, or in no orbital, as between the atoms. Most metals' empty p shells aren't projected on, so their neighbours' counts and shares take in part of that weight.", "The empty d shell of Ca is projected on for the shares, and not for the counts.", "The d shell of Ca is wide enough to take in part of the neighbours' states, so its weight at the Fermi level can be too high."], "values": {"filled_shells": {"Ru 4d": {"electrons_per_atom": 7.7, "centre_eV": -2.69, "lower_mark_eV": -5.3, "upper_mark_eV": -0.8}, "Si 3p": {"electrons_per_atom": 3.0, "centre_eV": -3.43, "lower_mark_eV": -7.0, "upper_mark_eV": -1.0}}, "states_at_the_fermi_level_per_eV_per_atom": 0.37, "mean_states_per_eV_per_atom_in_ranges_from_the_fermi_level": {"−1.5 to 0 eV": 0.5, "−0.3 to 0 eV": 0.43, "0 to 0.3 eV": 0.37, "0 to 1.5 eV": 0.32}, "shares_at_the_fermi_level_percent": {"Ru 4d": 38, "Si 3p": 29, "Ca 3d": 21, "the rest": 12}, "states_at_the_fermi_level_per_eV_per_atom_of_its_element": {"Ca 3d": 0.31, "Ru 4d": 0.57, "Si 3p": 0.22}}, "structure": {"cell": {"a": 4.527, "b": 3.946, "c": 8.269, "beta": 102.19}, "sites": [["Ca", "2e", 0.0758, 0.25, 0.1975], ["Ru", "2e", 0.381, 0.25, 0.6145], ["Si", "2e", 0.4711, 0.25, 0.9095], ["Si", "2e", 0.8333, 0.25, 0.5105]], "relaxed_in": "r²SCAN", "starting_structure": "a calculated one from the Open Quantum Materials Database"}, "ground_state": {"method": "r²SCAN", "program": "our DFT code", "energy_above_hull_meV_per_atom": 0, "magnetic_order": "none"}, "notes_on_the_results": {"notes": ["Within 1.5 eV of the Fermi level the density of states, per eV and atom and averaged over about 0.1 eV, is highest (0.57) at the lower end of that range. Within 1.5 eV of the Fermi level it is lowest (0.25) at +0.50 eV."]}, "run_times": {"this_property": ["Our DFT code, r²SCAN single point with density of states, 2 runs (8 atoms, 360 k-points, 2,040-point k-mesh for the density of states): 20 s each on 16 vCPUs (AMD EPYC).", "Of these, the runs added for the analysis of the shells (methods run: r²SCAN) used 5.3 vCPU-minutes.", "Of these, the runs added for the analysis of the Fermi level (methods run: r²SCAN) used 5.3 vCPU-minutes.", "A calculation may also rest on runs that weren't added for it."]}}